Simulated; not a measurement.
{"formula": "Sr3LaNb3O12", "space_group": "R3", "property": "band gap", "method": {"name": "HSE06, without phonons or spin–orbit coupling, but for the values that name the coupling", "program": "dft"}, "notes": ["Coordinates of k are in the reciprocal axes of the conventional cell."], "values": {"band_gap_eV": 4.73, "gap_type": "indirect", "valence_top_at": "zone-boundary point k = (0.5, 0, 0.5)", "conduction_bottom_at": "Γ", "least_direct_gap_eV": 4.87, "least_direct_gap_at": "zone-boundary point k = (0.5, 0, 0.5)", "band_gap_with_spin_orbit_eV": 4.72}, "structure": {"cell": {"a": 5.673, "c": 27.304}, "sites": [["Sr", "3a", 0, 0, 0], ["Sr", "3a", 0, 0, 0.145], ["Sr", "3a", 0, 0, 0.4266], ["La", "3a", 0, 0, 0.5721], ["Nb", "3a", 0, 0, 0.287], ["Nb", "3a", 0, 0, 0.7101], ["Nb", "3a", 0, 0, 0.8619], ["O", "9b", 0.0002, 0.4361, 0.5783], ["O", "9b", 0.0019, 0.4358, 0.4064], ["O", "9b", 0.0042, 0.5666, 0.1663], ["O", "9b", 0.1161, 0.7796, 0.3236]], "relaxed_in": "r²SCAN", "starting_structure": "a calculated one from the Materials Project"}, "ground_state": {"method": "r²SCAN", "program": "dft", "energy_above_hull_meV_per_atom": 5, "band_gap_eV": 3.72, "magnetic_order": "none"}, "notes_on_the_results": {"notes": ["The gap with spin–orbit coupling is HSE06's, less the 0.01 eV that the coupling takes from the gap in r²SCAN on this structure."], "on_the_method": {"known_error": "In our tests on 35 oxides of early transition metals to which it gave over 4 eV, HSE06's gap was always wider than the measured one, mostly an edge of absorption, by 1.0 eV on average."}}, "run_times": {"this_property": ["HSE06 single point with band energies (19 atoms, 25 k-points, bands at 3 k-points): 20 s on 16 vCPUs (AMD EPYC).", "r²SCAN+SOC single point with band energies (19 atoms, 32 k-points, with a search for the band edges over many further k-points): 45 s on 16 vCPUs (AMD EPYC).", "Together these used 17 vCPU-minutes.", "Of these, the runs added for a study of the band edges with spin–orbit coupling (methods run: r²SCAN+SOC) used 12 vCPU-minutes.", "A calculation may also rest on runs that weren't added for it."]}}